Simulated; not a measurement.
{"formula": "Sc3ZrZn2", "space_group": "P4/mmm", "property": "electric field gradients and quadrupole couplings", "method": {"name": "r²SCAN", "program": "dft", "known_error": "In our tests on 74 crystals, 83 quadrupole couplings of various elements lay typically 10% from the measured ones, and within 25% four times in five, though small ones can be far off."}, "notes": ["The gradients are for atoms at rest. Vzz is the tensor's principal value of largest size. A coupling is the size of eQVzz/h, for the isotope's tabulated quadrupole moment Q (Stone, IAEA, INDC(NDS)-0833, 2021). A site's number counts its element's sites in the structure's order."], "caution": "Some of these results are doubtful; see the notes after them.", "structure": {"cell": {"a": 3.266, "c": 11.452}, "sites": [["Sc", "1a", 0, 0, 0], ["Sc", "2g", 0, 0, 0.3024], ["Zr", "1d", 0.5, 0.5, 0.5], ["Zn", "2h", 0.5, 0.5, 0.1484]], "relaxed_in": "r²SCAN", "starting_structure": "a calculated one from the Alexandria database"}, "values": {"sites": {"Sc1": {"Vzz_1e21_V_per_m2": -0.18, "asymmetry": 0.0, "Vzz_axis": "along c", "isotope": "45Sc", "quadrupole_coupling_size_MHz": 0.958, "highest_NQR_line_MHz": 0.205}, "Sc2": {"Vzz_1e21_V_per_m2": -1.19, "asymmetry": 0.0, "Vzz_axis": "along c", "isotope": "45Sc", "quadrupole_coupling_size_MHz": 6.31, "highest_NQR_line_MHz": 1.35}, "Zr": {"Vzz_1e21_V_per_m2": 0.67, "asymmetry": 0.0, "isotope": "91Zr", "quadrupole_coupling_size_MHz": 2.83, "highest_NQR_line_MHz": 0.85}, "Zn": {"Vzz_1e21_V_per_m2": -0.86, "asymmetry": 0.0, "isotope": "67Zn", "quadrupole_coupling_size_MHz": 2.54, "highest_NQR_line_MHz": 0.762}}}, "ground_state": {"method": "r²SCAN", "program": "dft", "energy_above_hull_meV_per_atom": 31, "magnetic_order": "none"}, "notes_on_the_results": {"notes": ["At Sc1, a coarser mesh of k-points changes the gradient by 5%.", "At Zr and Zn, a coarser mesh of k-points may change the gradient by up to a quarter, or by 0.04 × 10²¹ V/m² where it is small."]}, "run_times": {"this_property": ["r²SCAN single point with electric field gradients (6 atoms, 3,240 k-points): 11 s on 16 vCPUs (AMD EPYC).", "r²SCAN single point with electric field gradients (6 atoms, 1,536 k-points): 21 s on 4 vCPUs (AMD EPYC).", "Together these used 4.3 vCPU-minutes."]}}